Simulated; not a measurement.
{"material": "amorphous SiO₂/largely crystalline HfO₂ with an oxide layer of Be, at 3.6×10¹⁴ cations/cm²", "family": "thinner and thicker dipole layers between amorphous silica and largely crystalline hafnia", "design": {"dopant": "Be", "codopant": null, "share": 50, "cations": 4}, "added_cations_1e14_per_cm2": {"Be": 3.63}, "method": "Learned potentials made this structure. NEP89 quenched the two films, and PET-MAD relaxed them, and then, with every mass set to 25 u, melted the middle of the stack at 5000 K, held it at 3200 K for 4.5 ps, cooled it to 1400 K in 9 ps and then to 100 K, and relaxed it. r²SCAN at 500 eV (PAW, Γ point, dipole correction) then relaxed it for up to 12 steps, towards 0.12 eV/Å. Atoms tagged 0 stayed where the potentials put them, and those tagged 2 moved as one body. The undoped stacks' and crystalline oxides' values were calculated beforehand in the DFT code, with the same PAW files. A threshold shift is the vacuum step of a blank, which is the same stack with a layer of HfO₂, less this stack's. The blank's layer has as many cations as this one. What HSE06 adds to the blank is taken from a blank with eight. No cell was tested for whether bonds still join the silica to the hafnia.", "check_against_measurements": "At this dose the method failed its check. With La, Al and Y, mean shifts from the blank were 0.165 V off, where predicting no shift gives 0.166, though the three came out in the measured order. From the stack with no layer, which wasn't the check's zero, they were 0.05 V off. The measured values were interpolated or scaled from other doses, and the other elements and quantities are unchecked at this one. No measured shift was compared for Be.", "limits": "There is no silicon channel, gate metal or fixed charge, and the layer was put at the interface by hand. The potentials have no explicit long-range electrostatics. PET-MAD's energies favour large dipoles more than r²SCAN's do, so it probably exaggerates differences between layers. The slab's free faces can set its gap. The melt's height is fixed by an assumed volume for each oxide, which the added thickness mostly repeats.", "note": "This is one small glass. Its step scatters from glass to glass by 0.6 to 1.2 V, depending on the layer, so only the mean of many is a prediction. A state's shares are as the DFT code divides it among the atoms, and another division would give other shares.", "zero_of_the_shifts": "The blank only adds HfO₂ to HfO₂, which should shift nothing, yet its vacuum step lies 0.21 ± 0.05 V from that of the stack with no layer, for an unknown cause. So the zero of these shifts is unsure by about that much, and those from the blank were mostly more negative than the measured ones.", "threshold_shift_of_all_cells_V": {"mean": 0.007, "standard_error": 0.064, "cells": 128, "mean_from_the_stack_with_no_layer": 0.22}, "r2SCAN": {"vacuum_step_hafnia_less_silica_eV": -1.631, "slab_gap_eV": 3.897, "highest_filled_state_shares": {"Si": 0.02, "O": 0.94, "Hf": 0.01, "Be": 0.03}, "lowest_empty_state_shares": {"Si": 0.0, "O": 0.39, "Hf": 0.61, "Be": 0.0}, "threshold_shift_V": 0.297, "largest_force_left_eV_per_angstrom": 0.115, "dopants": {"Be": {"effective_coordination_number": 2.97, "oxygen_bond_angstrom": 1.553, "share_of_its_oxygens_on_Si": 0.64, "share_of_its_oxygens_on_Hf": 0.36}}, "Si_O_Si_bridges": 42, "oxygens_on_one_Si": 12, "O_O_bonds": 0}, "structure_from_the_learned_potentials": {"cell_angstrom": [10.5, 10.5, 27.0], "elements": "Si O O Si Si O O O O Si O O O Si O Si O Si O O O O Si O Si Si Si Si O O Si O O O Si Si Si Si O O O O Si O O O Si O O O O O O O O Si O O O O O O O O O Si O Si O Si O Si O O O Hf O O Hf O Hf Hf Hf O O Hf Hf O Hf O O O Hf O Hf O O O O O Hf Hf O O Hf O Hf O O O O O O Hf Hf O O Hf O O O O O Hf O Hf O O O Hf O Hf O O O Hf Hf O O Hf O O O O Be O O Be O Be O Be", "tags": "01111010111010101101110001110011001101001000010100111111110111100010000121221121212121122221121111212221221111211112212212112222221221121211212111111111", "positions_angstrom": [[6.169, 8.598, 8.409], [0.447, 0.14, 11.212], [10.134, 3.11, 9.745], [0.959, 9.179, 10.727], [5.562, 9.715, 12.6], [3.147, 6.063, 6.65], [3.278, 6.935, 11.009], [7.966, 6.501, 5.907], [5.096, 8.301, 9.635], [7.933, 8.019, 12.027], [7.042, 2.982, 11.295], [3.481, 0.656, 8.07], [4.127, 9.312, 11.942], [1.668, 5.991, 7.34], [8.658, 9.456, 11.803], [1.436, 3.488, 6.041], [0.613, 0.747, 16.095], [2.521, 3.1, 13.036], [7.749, 8.847, 8.601], [3.848, 3.284, 16.204], [4.936, 1.88, 10.021], [0.962, 8.356, 12.117], [9.06, 3.06, 6.387], [9.16, 4.525, 7.031], [2.323, 1.757, 8.258], [0.306, 3.795, 11.079], [3.885, 3.253, 10.31], [2.587, 5.814, 10.086], [2.502, 4.258, 5.028], [5.231, 5.897, 5.25], [8.918, 7.904, 9.308], [9.446, 4.187, 11.912], [0.892, 1.212, 8.779], [1.892, 6.64, 8.82], [3.784, 8.435, 10.638], [8.329, 3.025, 12.234], [6.396, 6.218, 6.394], [0.748, 8.58, 13.733], [6.425, 4.864, 7.331], [9.197, 1.808, 7.42], [6.4, 8.339, 12.316], [5.918, 7.503, 7.25], [6.14, 3.351, 6.754], [2.119, 2.193, 6.705], [5.834, 2.175, 7.824], [2.643, 2.759, 9.438], [3.899, 4.96, 5.677], [2.434, 9.17, 10.036], [10.445, 3.09, 5.446], [4.702, 3.563, 6.005], [2.025, 9.236, 14.48], [3.01, 1.863, 13.892], [1.299, 5.046, 10.727], [1.199, 2.881, 12.088], [3.871, 4.803, 9.749], [9.342, 0.337, 11.334], [9.054, 1.567, 12.309], [8.895, 0.769, 9.802], [7.493, 2.953, 5.872], [3.724, 3.366, 11.896], [8.25, 7.239, 10.633], [10.324, 8.628, 9.663], [7.926, 3.263, 13.791], [9.209, 6.753, 8.238], [0.376, 6.528, 6.42], [5.028, 0.92, 8.488], [6.198, 0.468, 11.849], [9.854, 1.72, 8.903], [5.696, 10.062, 7.988], [9.309, 6.097, 6.79], [1.32, 4.409, 7.401], [7.146, 2.496, 14.942], [7.412, 10.082, 20.154], [7.761, 1.109, 15.556], [2.158, 2.346, 21.92], [5.662, 3.718, 20.445], [0.754, 5.768, 16.912], [0.438, 7.086, 14.24], [3.914, 6.301, 21.547], [0.284, 8.816, 16.501], [2.162, 3.716, 20.447], [5.622, 10.014, 16.124], [9.161, 8.968, 20.447], [5.606, 3.471, 18.272], [5.664, 5.156, 21.971], [7.51, 2.07, 17.88], [0.229, 7.47, 17.881], [7.41, 7.556, 19.963], [0.414, 6.303, 21.547], [0.409, 7.555, 19.963], [9.162, 7.597, 21.92], [3.599, 5.79, 16.738], [2.181, 9.866, 16.332], [5.664, 10.406, 21.97], [2.134, 4.449, 16.082], [4.068, 8.724, 16.343], [8.899, 6.318, 17.699], [0.386, 3.326, 16.251], [2.159, 7.596, 21.922], [9.163, 0.939, 17.779], [2.161, 8.967, 20.449], [7.414, 6.303, 21.546], [3.906, 7.555, 19.964], [7.434, 3.495, 16.313], [0.412, 1.053, 21.545], [0.412, 10.08, 20.157], [0.528, 1.942, 17.787], [5.667, 8.774, 18.329], [2.224, 0.785, 18.069], [2.262, 4.33, 14.111], [0.408, 2.304, 19.961], [5.908, 6.291, 17.714], [8.323, 6.997, 13.249], [9.439, 4.694, 16.653], [7.428, 7.72, 17.863], [9.162, 10.406, 21.971], [3.905, 2.304, 19.961], [5.441, 4.741, 16.49], [0.414, 4.832, 20.158], [2.162, 10.405, 21.971], [8.903, 5.488, 14.937], [5.659, 2.348, 21.916], [2.192, 8.35, 18.168], [4.093, 7.435, 17.837], [2.165, 5.155, 21.972], [3.912, 1.054, 21.545], [9.159, 2.348, 21.916], [3.912, 4.831, 20.157], [5.66, 7.597, 21.919], [9.162, 3.718, 20.445], [7.496, 9.012, 16.294], [7.413, 1.054, 21.543], [3.911, 10.08, 20.157], [9.146, 3.485, 18.325], [2.189, 3.388, 18.2], [5.661, 8.968, 20.446], [3.898, 2.014, 17.834], [7.407, 2.307, 19.96], [6.245, 5.633, 14.978], [9.36, 10.197, 15.873], [9.163, 5.156, 21.971], [9.137, 8.716, 18.43], [7.413, 4.833, 20.155], [5.834, 0.963, 17.648], [4.086, 1.949, 14.959], [5.53, 9.952, 14.197], [9.941, 9.55, 14.12], [6.135, 1.784, 11.184], [3.845, 0.75, 16.094], [7.546, 5.983, 14.321], [5.595, 2.376, 14.739], [9.631, 6.479, 14.003]]}, "structure_after_r2SCAN": {"cell_angstrom": [10.5, 10.5, 27.0], "elements": "Si O O Si Si O O O O Si O O O Si O Si O Si O O O O Si O Si Si Si Si O O Si O O O Si Si Si Si O O O O Si O O O Si O O O O O O O O Si O O O O O O O O O Si O Si O Si O Si O O O Hf O O Hf O Hf Hf Hf O O Hf Hf O Hf O O O Hf O Hf O O O O O Hf Hf O O Hf O Hf O O O O O O Hf Hf O O Hf O O O O O Hf O Hf O O O Hf O Hf O O O Hf Hf O O Hf O O O O Be O O Be O Be O Be", "tags": "01111010111010101101110001110011001101001000010100111111110111100010000121221121212121122221121111212221221111211112212212112222221221121211212111111111", "positions_angstrom": [[6.169, 8.598, 8.409], [0.478, 0.099, 11.207], [10.14, 3.106, 9.746], [0.983, 9.156, 10.673], [5.61, 9.669, 12.528], [3.147, 6.063, 6.65], [3.294, 6.925, 11.002], [7.966, 6.501, 5.907], [5.104, 8.287, 9.625], [7.963, 7.97, 12.001], [7.099, 2.942, 11.247], [3.481, 0.656, 8.07], [4.149, 9.305, 11.913], [1.668, 5.991, 7.34], [8.686, 9.416, 11.809], [1.436, 3.488, 6.041], [0.711, 0.577, 16.029], [2.575, 3.022, 13.004], [7.749, 8.847, 8.601], [3.915, 3.103, 16.15], [4.953, 1.873, 10.014], [0.995, 8.278, 12.026], [9.06, 3.06, 6.387], [9.16, 4.525, 7.031], [2.323, 1.757, 8.258], [0.345, 3.771, 11.075], [3.906, 3.245, 10.298], [2.602, 5.808, 10.077], [2.502, 4.258, 5.028], [5.231, 5.897, 5.25], [8.93, 7.913, 9.287], [9.493, 4.155, 11.924], [0.892, 1.212, 8.779], [1.892, 6.64, 8.82], [3.792, 8.422, 10.616], [8.376, 2.98, 12.199], [6.396, 6.218, 6.394], [0.81, 8.444, 13.646], [6.425, 4.864, 7.331], [9.197, 1.808, 7.42], [6.418, 8.284, 12.218], [5.918, 7.503, 7.25], [6.14, 3.351, 6.754], [2.119, 2.193, 6.705], [5.834, 2.175, 7.824], [2.658, 2.76, 9.431], [3.899, 4.96, 5.677], [2.46, 9.16, 9.992], [10.445, 3.09, 5.446], [4.702, 3.563, 6.005], [2.101, 9.073, 14.4], [3.065, 1.775, 13.849], [1.329, 5.027, 10.725], [1.246, 2.838, 12.06], [3.892, 4.797, 9.745], [9.374, 0.291, 11.32], [9.097, 1.524, 12.295], [8.915, 0.748, 9.8], [7.493, 2.953, 5.872], [3.774, 3.329, 11.884], [8.307, 7.211, 10.611], [10.335, 8.651, 9.608], [7.961, 3.198, 13.75], [9.209, 6.753, 8.238], [0.376, 6.528, 6.42], [5.028, 0.92, 8.488], [6.245, 0.424, 11.782], [9.854, 1.72, 8.903], [5.696, 10.062, 7.988], [9.309, 6.097, 6.79], [1.32, 4.409, 7.401], [7.239, 2.368, 14.891], [7.529, 9.864, 20.074], [7.889, 0.994, 15.493], [2.276, 2.129, 21.84], [5.78, 3.5, 20.364], [0.834, 5.61, 16.812], [0.484, 6.942, 14.112], [4.031, 6.084, 21.467], [0.392, 8.643, 16.426], [2.279, 3.499, 20.367], [5.711, 9.838, 16.057], [9.279, 8.751, 20.367], [5.712, 3.28, 18.195], [5.782, 4.939, 21.89], [7.62, 1.894, 17.8], [0.341, 7.295, 17.803], [7.528, 7.339, 19.883], [0.531, 6.086, 21.467], [0.526, 7.338, 19.882], [9.279, 7.38, 21.84], [3.692, 5.609, 16.691], [2.274, 9.688, 16.246], [5.781, 10.189, 21.89], [2.218, 4.291, 16.039], [4.173, 8.544, 16.258], [9.013, 6.131, 17.662], [0.476, 3.16, 16.176], [2.276, 7.379, 21.842], [9.265, 0.756, 17.722], [2.278, 8.75, 20.368], [7.531, 6.085, 21.466], [4.024, 7.338, 19.884], [7.54, 3.362, 16.262], [0.529, 0.836, 21.465], [0.529, 9.863, 20.076], [0.624, 1.768, 17.707], [5.782, 8.579, 18.25], [2.328, 0.607, 17.994], [2.338, 4.249, 14.078], [0.525, 2.087, 19.88], [6.031, 6.117, 17.583], [8.323, 6.931, 13.222], [9.522, 4.532, 16.574], [7.543, 7.534, 17.78], [9.279, 10.189, 21.89], [4.023, 2.087, 19.881], [5.526, 4.554, 16.393], [0.531, 4.615, 20.077], [2.28, 10.188, 21.891], [8.929, 5.412, 14.909], [5.777, 2.13, 21.836], [2.306, 8.159, 18.092], [4.206, 7.253, 17.751], [2.282, 4.937, 21.892], [4.03, 0.836, 21.465], [9.276, 2.13, 21.836], [4.03, 4.614, 20.077], [5.777, 7.38, 21.838], [9.28, 3.501, 20.364], [7.594, 8.847, 16.217], [7.53, 0.837, 21.463], [4.029, 9.863, 20.077], [9.262, 3.297, 18.243], [2.283, 3.208, 18.142], [5.779, 8.751, 20.366], [4.001, 1.824, 17.76], [7.525, 2.09, 19.88], [6.258, 5.451, 14.858], [9.452, 10.025, 15.827], [9.28, 4.939, 21.89], [9.247, 8.538, 18.342], [7.53, 4.616, 20.074], [5.94, 0.776, 17.58], [4.163, 1.808, 14.9], [5.635, 9.866, 14.13], [10.02, 9.413, 14.069], [6.174, 1.754, 11.139], [3.942, 0.583, 16.013], [7.571, 5.865, 14.259], [5.682, 2.253, 14.738], [9.641, 6.388, 13.943]]}, "run_times": ["melt and quench of 2 cells with the learned potential PET-MAD, 64 runs (152 atoms): 2,042 to 4,110 s each on 4 vCPUs (AMD EPYC, Intel Xeon).", "r²SCAN relaxation, 128 runs (152 atoms): 95 to 919 s each on 16 vCPUs (AMD EPYC, Intel Xeon).", "HSE06 single point, 4 runs (152 atoms): 384 to 696 s each on 16 vCPUs (AMD EPYC, Intel Xeon)."]}